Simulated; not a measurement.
{"property": "formation energy and charge levels of a defect in a 2D semiconductor or insulator", "host": "monolayer WS₂ (2H) under 2% biaxial tension", "formula": "WS2", "defect": "C on a site of S", "symbol": "C_S", "series": ["Atoms on a site of S, in monolayer WS₂ under 2% biaxial tension, with what is put in changing", "C_S in monolayer WS₂, with the biaxial strain changing"], "method": "Plane-wave PAW DFT in our DFT code, on a free-standing monolayer that repeats only in its plane, with no symmetry and no vibrations. r²SCAN+rVV10 made 59 rough relaxations in a cell of 48 sites at one k-point, from different sites, remade bonds, random moves and net spins, and from the lowest neutral shapes among 120 relaxations in the learned potential PET-MAD and in another. r²SCAN+rVV10 relaxed the lowest few at each charge in the main cell of 108 sites at Γ, and HSE06, which has no dispersion here, relaxed the lowest few of those, and each charge's shape at the next. r²SCAN+rVV10 also tried HSE06's lowest. rev-vdW-DF2 relaxed only r²SCAN+rVV10's lowest, or failing that HSE06's. Each of these three functionals has its own lattice, which is strained and held. Forces were brought under 0.025 eV/Å. The charges from −2 to +2 were tried. The screened hybrid is a single point on HSE06's structure. It is r²SCAN with a share of exact exchange that follows the sheet's calculated screening, from 6% at short range to 100% at long range. Spin–orbit coupling is only in the values that name it, which are single points with any moment along the normal. Each listed charge's lowest state in the main cell was tested by our DFT code's search for lower electronic states. A charged cell is corrected to a lone defect by our own form of the dielectric-slab correction (after Komsa and others, Phys. Rev. X 4, 031044), with r²SCAN+rVV10's static polarisabilities and the far atoms' potentials.", "lab_check_and_known_error": "This kind missed its lab check for levels, sites and ionisation energies, and passed it for the type of doping. The levels were measured by tunnelling in Mo and W dichalcogenides on substrates, while these sheets are free, and are themselves uncertain by 0.1 to 0.35 eV. With spin–orbit shifts added, HSE06's one-electron levels missed 21 measured depths by 0.30 eV on average (14% of the gap, against a mark of 10%), mostly by being shallower, and ordered 87% of clearly different pairs rightly. Its charge transition levels missed 12 by 0.29 eV (15%), the screened hybrid's by 0.27 (14%), and both ordered only 55% rightly. HSE06 had the measured type of doping in 24 of 26 cases, and the site, shape or spin in 10 of 14, some of them measured on thicker crystals, and two hosts' ionisation energies missed by 3% on average. Before doubtful measurements were set aside those were 25 of 29, 10 of 15 and, for three hosts, 6%. No formation energy was checked against a measurement. In r²SCAN+rVV10, and mostly in Mo and W dichalcogenides, a cell about twice as large moved formation energies and levels by 0.02 eV on average (under 1% of the mean energy or gap), though a shallow carrier's can move by 0.2. In that functional VASP repeated 49 formation energies to 0.02 eV on average (0.7% of their mean size), and 99 levels to under 0.01 eV (0.3% of the gap). In 59 cases from across this kind, a search with three times the starts found an HSE06 state that was over 0.1 eV lower (4% of a typical gap) at 10 of 195 charges, by up to 0.85 eV, though at none in a Mo or W dichalcogenide.", "definitions": "A defect counts as named while its guests stay near their sites and no other atom leaves its own by most of a bond. Other defects of the same atoms, such as swaps, weren't searched in full. Charge transition levels are thermodynamic, between the lowest shapes and spins found at each charge, and include the weakly screened energy of charging a sheet in vacuum. Of the band gaps, only the screened hybrid's and G₀W₀'s have that energy too, so a level just beyond another method's edge (a negative depth) can be inside a free sheet's gap. The screened hybrid's depths can be a few tenths of an eV too large, as its gap is mostly wider than G₀W₀'s and lacks spin–orbit coupling. A substrate or a dielectric would narrow the gap, and make donors and acceptors shallower. A carrier spreads over the cell if its mean weight on the outer half of the atoms is over 60% of that on all. A charge that is only such a carrier isn't counted, and a method that doesn't hold a charge has no value for its levels. A defect that is positive at mid-gap acts as a donor, and one that is negative as an acceptor, while a neutral one may still be a deep trap. There two charges are given where a level lies within 0.1 eV, and a neutral defect's spread carrier counts as given up. The screening length is 2π times the in-plane polarisability. One-electron levels are Kohn–Sham eigenvalues above that method's valence band, aligned by the far atoms with no charge correction. They're among the ten bands on either side of the last filled one, less those that spread over the cell. Without spin or spin–orbit coupling each holds two electrons. HSE06's solid reservoirs have r²SCAN+rVV10's cells, which are scaled to its own minimum unless they hold layers, chains or molecules. In a limit that is rich in one of the host's elements, the monolayer sets the other's, and no further compound is considered. A method in which the monolayer is unstable against its elements has no such limits. Heights count from the bent sheet, and nearest atoms are in Å from the defect's middle, with z along the normal. Moments are Hirshfeld's. A small v is a vacancy.", "notes": ["At the charge +2, r²SCAN+rVV10 didn't hold a further hole at the defect.", "At the charge +1, r²SCAN+rVV10 didn't hold a further hole at the defect.", "In HSE06 the level to the charge -2 lies well inside the conduction band, and isn't listed."], "host_values": {"lattice_constants_Å": {"HSE06": [3.222], "r²SCAN+rVV10": [3.233], "rev-vdW-DF2": [3.237]}, "bonds_in_HSE06_Å": {"W–S": [2.41]}, "band_gap_eV": {"HSE06": 1.87, "screened hybrid": 2.42, "r²SCAN+rVV10": 1.47, "rev-vdW-DF2": 1.45, "r²SCAN+rVV10 with spin–orbit coupling": 1.43}, "valence_band_from_the_vacuum_eV": {"HSE06": -6.02, "screened hybrid": -6.32, "r²SCAN+rVV10": -5.82, "rev-vdW-DF2": -5.87, "r²SCAN+rVV10 with spin–orbit coupling": -5.79}, "static_screening_length_in_r²SCAN+rVV10_Å": 39.2, "formation_energy_eV_per_formula_unit": {"HSE06": -2.7, "r²SCAN+rVV10": -2.51, "rev-vdW-DF2": -2.45}}, "formation_energy_when_neutral_eV": {"from graphite and α-S": {"HSE06": 3.94, "r²SCAN+rVV10": 3.79, "rev-vdW-DF2": 3.64}, "on the two limits": "They are lower bounds, since a guest's own compounds with the host's elements may form first, which can raise them by several eV.", "W-rich, with C from graphite": {"HSE06": 2.59, "r²SCAN+rVV10": 2.54, "rev-vdW-DF2": 2.41}, "S-rich, with C from graphite": {"HSE06": 3.94, "r²SCAN+rVV10": 3.79, "rev-vdW-DF2": 3.64}}, "charge_with_the_Fermi_level_at_mid_gap": {"HSE06": "0", "screened hybrid": "0", "r²SCAN+rVV10": "0", "rev-vdW-DF2": "0"}, "charges_stable_within_the_gap": {"HSE06": [0, -1], "screened hybrid": [0, -1]}, "charge_transition_levels": [{"transition": "(0/-1)", "from_the_vacuum_eV": {"HSE06": -4.67, "screened hybrid": -4.73, "r²SCAN+rVV10": -4.69, "rev-vdW-DF2": -4.67, "r²SCAN+rVV10 with spin–orbit coupling": -4.68}, "above_the_valence_band_eV": {"HSE06": 1.36, "screened hybrid": 1.59, "r²SCAN+rVV10": 1.13, "rev-vdW-DF2": 1.2, "r²SCAN+rVV10 with spin–orbit coupling": 1.11}, "below_the_conduction_band_eV": {"HSE06": 0.52, "screened hybrid": 0.83, "r²SCAN+rVV10": 0.34, "rev-vdW-DF2": 0.25, "r²SCAN+rVV10 with spin–orbit coupling": 0.32}}], "agreement_of_the_methods": "HSE06, r²SCAN+rVV10 and rev-vdW-DF2 agree on the sign of the formation energy from the elements, and span 0.30 eV, or 8% of the largest. HSE06, screened hybrid, r²SCAN+rVV10 and rev-vdW-DF2 agree on its charge at mid-gap. From the vacuum, the 4 functionals' (0/-1) levels span 0.06 eV, or 3% of HSE06's gap.", "states": [{"charge": 0, "method": "HSE06", "net_spin_μB": 0, "structure": "One C lies 0.72 Å inwards from a site of S, with 3 W at 2.03 Å.", "Bader_charges_e": ["C -1.03"], "one_electron_levels_in_the_gap_eV": {"HSE06": ["1.42: empty, 37% on S, 33% on W, 30% on C"], "r²SCAN+rVV10 with spin–orbit coupling": ["0.92 (×2): empty"]}, "nearest_atoms": ["C 0.00 0.00 0.76", "W 0.00 -1.85 -0.08", "W -1.60 0.92 -0.08", "W 1.60 0.92 -0.08", "S 0.00 0.00 -1.69", "S -1.59 2.76 1.49", "S 1.60 -2.76 1.49", "S 3.19 -0.01 1.49", "S -3.19 -0.01 1.49", "S 1.59 2.76 1.49", "S -1.60 -2.76 1.49"]}, {"charge": -1, "method": "HSE06", "net_spin_μB": 1, "structure": "One C lies 0.56 Å inwards from a site of S, with 3 W at 2.06 Å.", "largest_moments_μB": ["C 0.48", "S 0.07"], "Bader_charges_e": ["C -1.09"], "one_electron_levels_in_the_gap_eV": {"HSE06": ["0.69: up, filled, 42% on W, 35% on S, 23% on C"], "r²SCAN+rVV10 with spin–orbit coupling": ["0.64: filled"]}, "charge_correction_eV": 0.76, "nearest_atoms": ["C 0.00 0.00 0.92", "W 1.55 0.90 -0.08", "W 0.00 -1.79 -0.08", "W -1.55 0.90 -0.08", "S 0.00 0.00 -1.73", "S -1.59 2.74 1.49", "S 1.58 -2.74 1.49", "S -3.17 0.00 1.49", "S 3.17 0.00 1.49", "S 1.59 2.74 1.49", "S -1.58 -2.74 1.49"]}], "run_times": ["r²SCAN+rVV10 single point in our DFT code (48 atoms): 14 s on 4 vCPUs (AMD EPYC).", "r²SCAN+rVV10 rough relaxations of the search, up to eight in turn, in our DFT code, 13 runs (48 atoms): 23 to 971 s each on 4 vCPUs (AMD EPYC, Intel Xeon).", "relaxations with a learned potential, and not DFT (48 atoms): 8 s on one shared H100.", "relaxations with the learned potential PET-MAD, and not DFT (48 atoms): 73 s on 16 vCPUs (Intel Xeon).", "r²SCAN+rVV10 single point in our DFT code, 5 runs (108 atoms): 24 to 110 s each on 16 vCPUs (AMD EPYC, Intel Xeon, Intel Xeon 6975P-C).", "r²SCAN+rVV10 relaxation in our DFT code, 8 runs (108 atoms): 45 to 299 s each on 16 vCPUs (AMD EPYC, Intel Xeon).", "HSE06 single point in our DFT code (108 atoms): 12 s on one H200.", "HSE06 relaxation in our DFT code, 5 runs (108 atoms): 13 to 32 s each on one H100.", "HSE06 search for a lower electronic state in our DFT code, 3 runs (108 atoms): 27 to 56 s each on one H100.", "r²SCAN+rVV10 search for a lower electronic state in our DFT code, 3 runs (108 atoms): 262 to 720 s each on 16 vCPUs (AMD EPYC, Intel Xeon).", "screened hybrid single point in our DFT code (108 atoms): 218 s on 32 vCPUs (AMD EPYC).", "screened hybrid single point with a search for a lower electronic state in our DFT code, 3 runs (108 atoms): 38 to 69 s each on one H100.", "rev-vdW-DF2 single point in our DFT code (108 atoms): 20 s on 16 vCPUs (AMD EPYC).", "rev-vdW-DF2 relaxation with a search for a lower electronic state in our DFT code, 3 runs (108 atoms): 25 to 188 s each on 16 vCPUs (AMD EPYC, Intel Xeon).", "r²SCAN+rVV10 spin–orbit single point in our DFT code (108 atoms): 127 s on 32 vCPUs (Intel Xeon).", "r²SCAN+rVV10 spin–orbit single point with a search for a lower electronic state in our DFT code, 3 runs (108 atoms): 16 to 28 s each on one H100."]}